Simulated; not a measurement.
{"formula": "Ho2CdGe2", "space_group": "P4/mbm", "property": "band gap", "method": {"name": "HSE06, without phonons or spin–orbit coupling", "program": "our DFT code", "known_error": "In our tests HSE06 closed several narrow gaps, of up to 0.3 eV, and an optical one of 0.75 eV. A zero can also be false where the real crystal has a lower symmetry."}, "notes": ["The remaining notes are on the crystal's structure and ground state.", "Ho is calculated as trivalent, with its 4f electrons held in the core, so their moment and levels are left out. Its PAW file is pslibrary's, regenerated with an added f projector that was set by agreement with VASP."], "structure": {"cell": {"a": 7.248, "c": 4.156}, "sites": [["Ho", "4g", 0.1784, 0.6784, 0], ["Cd", "2b", 0, 0, 0.5], ["Ge", "4h", 0.3785, 0.8785, 0.5]], "relaxed_in": "r²SCAN", "starting_structure": "a calculated one from the Open Quantum Materials Database"}, "values": {"band_gap_eV": 0.0}, "ground_state": {"method": "r²SCAN", "program": "our DFT code", "energy_above_hull_meV_per_atom": 0, "band_gap_eV": 0.0, "magnetic_order_without_4f_moments": "none"}, "run_times": {"this_property": ["Our DFT code, HSE06 single point with band energies (10 atoms, 64 k-points, bands at 6 k-points): 2.2 min on 16 vCPUs (AMD EPYC)."]}}